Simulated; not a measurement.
{"formula": "CsLuP2Se7", "space_group": "C2", "property": "orbital make-up of the electronic states", "method": {"name": "r²SCAN+rVV10, with Löwdin's projections of the states", "program": "our DFT code", "known_error": "In our tests on 61 crystals, our DFT code and VASP agreed within 0.05 eV on a centre and 1 point on a share nine times in ten, but another choice of orbitals often changes a share by 10 to 60% of itself, and typically moves a centre by 0.1 eV, or by 0.3 for an early metal's d and 0.7 for a metal's p."}, "notes": ["Our DFT code projects the states on free atoms' orbitals, made orthogonal by Löwdin's method, and our own script averages over energy, so counts and shares are approximate.", "A shell's centre is the mean energy of the middle 80% of its filled states, over all its element's atoms, and its marks are the means around their 10% and 90% points. Its count includes its share of the bonds, so a formally empty shell has one too.", "Energies are from the valence-band top, and states are counted down to −12 eV, or −17 for Cs 5p, Lu 5d, P 3p and Se 4p. A shell may have gaps between its marks, so its centre is a mean and needn't be a level. Weight in a distant band can pull a mark far out, and the centre too.", "The shares of the highest filled and the lowest empty state are means over any states that are degenerate with them. Those within 0.3 eV can differ, since a flatter band nearby can outweigh that state.", "The rest of the states lies in shells that aren't named, such as most elements' outer s, or in no orbital, as between the atoms. Most metals' empty p shells aren't projected on, so their neighbours' counts and shares take in part of that weight.", "The empty d shell of Cs isn't projected on, so the other atoms' shares take in part of that weight.", "The d shell of Lu is wide enough to take in part of the neighbours' states, so its weight in the filled states can be too high.", "r²SCAN puts Lu's filled 4f levels too high, so their centre is too shallow.", "These states are calculated without spin–orbit coupling, which would split Cs 5p, Lu 4f and Se 4p.", "The remaining notes are on the crystal's structure and ground state.", "The gap in r²SCAN+rVV10 is typically 20 to 30% too narrow, by our tests."], "structure": {"cell": {"a": 9.312, "b": 10.425, "c": 6.866, "beta": 99.34}, "sites": [["Cs", "2a", 0, 0, 0], ["Lu", "2b", 0, 0.6098, 0.5], ["P", "4c", 0.1936, 0.2554, 0.5938], ["Se", "2b", 0, 0.1181, 0.5], ["Se", "4c", 0.1253, 0.4173, 0.7579], ["Se", "4c", 0.1626, 0.6366, 0.1956], ["Se", "4c", 0.2088, 0.789, 0.6693]], "relaxed_in": "r²SCAN+rVV10", "starting_structure": "a calculated one from the Open Quantum Materials Database"}, "values": {"filled_shells": {"Cs 5p": {"electrons_per_atom": 6.0, "centre_eV": -7.69, "lower_mark_eV": -7.8, "upper_mark_eV": -7.6}, "Lu 5d": {"electrons_per_atom": 1.8, "centre_eV": null, "lower_mark_eV": null, "upper_mark_eV": -0.7}, "Lu 4f": {"electrons_per_atom": 14.0, "centre_eV": -4.08, "lower_mark_eV": -4.1, "upper_mark_eV": -4.0}, "P 3p": {"electrons_per_atom": 2.9, "centre_eV": null, "lower_mark_eV": null, "upper_mark_eV": -3.6}, "Se 4p": {"electrons_per_atom": 4.5, "centre_eV": -2.02, "lower_mark_eV": -5.6, "upper_mark_eV": -0.4}}, "shares_within_0.3_eV_of_the_valence_band_top_percent": {"Se 4p": 95, "Lu 5d": 2, "P 3p": 1, "the rest": 2}, "shares_within_0.3_eV_of_the_conduction_band_bottom_percent": {"Se 4p": 46, "Lu 5d": 17, "P 3p": 3, "the rest": 33}, "shares_of_the_highest_filled_state_percent": {"Se 4p": 97, "Lu 5d": 1, "the rest": 1}, "shares_of_the_lowest_empty_state_percent": {"Se 4p": 42, "Lu 5d": 20, "P 3p": 2, "the rest": 36}}, "ground_state": {"method": "r²SCAN+rVV10", "program": "our DFT code", "energy_above_hull_meV_per_atom": 0, "magnetic_order": "none"}, "notes_on_the_results": {"notes": ["Part of Lu 5d lies far down, among the s bands, which pull its lower mark down to −12.6 eV, and can pull its centre too, which comes out at −3.31 eV, so neither is given as a value.", "Part of P 3p lies far down, among the s bands, which pull its lower mark down to −12.8 eV, and can pull its centre too, which comes out at −6.42 eV, so neither is given as a value.", "The highest energy at which Cs 5p holds most of the states is −7.57 eV, and the next band begins 2.15 eV above that."]}, "run_times": {"this_property": ["Our DFT code, r²SCAN+rVV10 single point with density of states (11 atoms, 4×4×4 k-mesh, 8×8×8 k-mesh for the density of states): 98 s on 16 vCPUs (Intel Xeon)."]}}